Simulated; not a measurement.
{"formula": "CaO2", "space_group": "Immm", "property": "phonon spectrum", "method": {"name": "harmonic phonons by finite displacements in r²SCAN", "program": "The DFT code for the forces and phonopy 4.13 for the interpolation, with our own scripts for the force constants and sums", "known_error": "In our tests of r²SCAN on insulators without moments, the highest optical frequency at Γ, without any longitudinal shift, was typically 1.3% from the measured one (91 crystals) and the entropy at 298 K 1.2% (62), with nine in ten within about 6 and 4%, but one soft polar mode was 30% too low."}, "notes": ["The force constants are from frozen waves at 18 distinct wavevectors, on a superlattice that is at least 14 Å across.", "The LO–TO splitting is from Born charges and ε∞ found by perturbation theory with r²SCAN.", "The sums over the modes are given whether or not the crystal survives to each temperature, and leave out anharmonicity and thermal expansion.", "An instability between the calculated wavevectors could be missed, as could a weak one to a uniform strain.", "The Debye temperature is that of a Debye spectrum with the same mean frequency, and can lie far from the usual one, which rests on the sound waves.", "The dispersion's lines are in the reciprocal axes of the conventional cell, and run from Γ up to the wave that doubles the primitive cell. A point with * is interpolated, which is least sure for the lowest branches, and can make a real mode imaginary. At ζ = 0 the longitudinal modes have their shift for that direction.", "Wavevectors q are in the reciprocal axes of the conventional cell.", "The remaining notes are on the crystal's structure and ground state.", "The gap in r²SCAN is typically 20 to 30% too narrow, by our tests."], "values": {"has_imaginary_modes": false, "highest_frequency_cm-1": 903, "optical_frequencies_at_gamma_cm-1": [231, 289, 301, 303, 354, 901], "frequencies_at_zone_boundary_cm-1": {"q = (1/2, 1/2, 0)": [117, 162, 261, 272, 296, 310, 328, 331, 902], "q = (0, 0, 1)": [120, 199, 211, 222, 238, 253, 328, 362, 903], "q = (0, 1/2, 1/2)": [131, 178, 266, 283, 305, 306, 335, 358, 900], "q = (1/2, 0, 1/2)": [151, 176, 199, 204, 241, 323, 356, 399, 900]}, "dispersion_cm-1": {"(ζ, 0, 0)": {"ζ = 0": [0, 0, 0, 231, 301, 303, 354, 478, 901], "ζ = 1/4*": [42, 93, 142, 220, 296, 311, 341, 452, 901], "ζ = 1/2": [96, 175, 204, 249, 272, 308, 331, 380, 902], "ζ = 3/4*": [128, 193, 224, 242, 249, 269, 330, 353, 902], "ζ = 1": [120, 199, 211, 222, 238, 253, 328, 362, 903]}, "(0, ζ, 0)": {"ζ = 0": [0, 0, 0, 289, 301, 303, 354, 401, 901], "ζ = 1/4*": [45, 70, 130, 280, 303, 314, 362, 385, 902], "ζ = 1/2": [101, 147, 212, 272, 295, 324, 335, 366, 902], "ζ = 3/4*": [157, 210, 215, 244, 247, 276, 327, 362, 903], "ζ = 1": [120, 199, 211, 222, 238, 253, 328, 362, 903]}, "(0, 0, ζ)": {"ζ = 0": [0, 0, 0, 231, 289, 301, 354, 519, 901], "ζ = 1/4*": [66, 88, 156, 226, 287, 297, 332, 495, 901], "ζ = 1/2": [110, 150, 204, 259, 266, 291, 308, 419, 901], "ζ = 3/4*": [117, 186, 207, 229, 264, 278, 320, 361, 902], "ζ = 1": [120, 199, 211, 222, 238, 253, 328, 362, 903]}}, "density_of_states": {"bin_width_cm-1": 50, "percent_of_modes": [0, 2, 8, 12, 15, 23, 17, 8, 3, 1, 0, 0, 0, 0, 0, 0, 0, 0, 11]}, "mean_frequency_cm-1": 329, "mean_frequency_by_element_cm-1": {"Ca": 228, "O": 379}, "debye_temperature_of_the_mean_frequency_K": 631, "widest_gap_cm-1": 381, "branch_groups": [{"branches": 8, "range_cm-1": [0, 519], "kinetic_energy_percent": {"O": 63, "Ca": 37}}, {"branches": 1, "range_cm-1": [900, 903], "kinetic_energy_percent": {"O": 100}}], "zero_point_energy_meV_per_atom": 61.1, "vibrational_free_energy_meV_per_atom": {"50 K": 61, "100 K": 60, "200 K": 51, "298 K": 34, "600 K": -56, "1000 K": -232}, "vibrational_entropy_J_per_K_mol_atoms": {"50 K": 0.7, "100 K": 4.1, "200 K": 13.1, "298 K": 20.5, "600 K": 35.8, "1000 K": 48.0}, "isochoric_heat_capacity_J_per_K_mol_atoms": {"50 K": 2.1, "100 K": 8.6, "200 K": 16.8, "298 K": 20.0, "600 K": 23.3, "1000 K": 24.3}, "isochoric_specific_heat_at_298_K_J_per_g_K": 0.835, "mean_on_site_force_constant_N_per_m": {"Ca": 139, "O": 192}, "rms_displacement_along_one_axis_at_298_K_Å": {"Ca": 0.082, "O": 0.095}, "rms_displacement_along_one_axis_at_0_K_Å": {"Ca": 0.047, "O": 0.062}, "rms_displacement_by_axis_at_298_K_Å": {"Ca": {"a": 0.083, "b": 0.09, "c": 0.071}, "O": {"a": 0.102, "b": 0.097, "c": 0.086}}}, "structure": {"cell": {"a": 3.995, "b": 4.177, "c": 4.564}, "sites": [["Ca", "2a", 0, 0, 0], ["O", "4h", 0, 0.1785, 0.5]], "relaxed_in": "r²SCAN", "starting_structure": "a calculated one from the Alexandria database"}, "ground_state": {"method": "r²SCAN", "program": "dft", "energy_above_hull_meV_per_atom": 21, "magnetic_order": "none"}, "notes_on_the_results": {"notes": ["The optical frequencies at Γ are without the shift of the longitudinal modes, which takes none above the highest.", "The zone's boundary is listed only where a wave doubles the cell. The softest mode there has 67% of its kinetic energy on Ca and 33% on O. Ca moves furthest.", "The remaining notes are on the crystal's structure and ground state.", "The crystal lies 21 meV per atom above another structure of this formula, one from OQMD in space group C2/c."]}, "run_times": {"this_property": ["r²SCAN single point, 60 runs: from 5 s (3 atoms, 8×8×8 k-mesh) to 26 s (12 atoms, 128 k-points) on 4 vCPUs, summing to 17 min.", "r²SCAN DFPT permittivity and Born charges with their ground state (3 atoms, 6×6×6 k-mesh, further k-points of its own for the field's response): 12 s on 4 vCPUs (AMD EPYC).", "phonopy, phonon spectrum and thermal properties from given force constants (3 atoms): 3 s on 4 vCPUs (AMD EPYC).", "phonopy, phonon density of states from given force constants (3 atoms): 2 s on 4 vCPUs (AMD EPYC).", "phonopy, phonon dispersion from given force constants (3 atoms): 2 s on 4 vCPUs (AMD EPYC).", "Together these used 69 vCPU-minutes."]}}